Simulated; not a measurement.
{"formula": "YbPb2P2", "space_group": "R-3m", "property": "plasma frequency and Fermi velocity", "method": {"name": "r²SCAN+rVV10", "program": "The DFT code and BoltzTraP2 26.3.1", "known_error": "In our tests on 28 metals, its plasma frequencies missed the measured ones by 13% in the median and were mostly too high, most of all in the magnets Fe and FeSn, at 1.7 and 2.6 times the measured."}, "notes": ["BoltzTraP2 interpolated the bands from 198 irreducible k-points. The sums over the Fermi surface are at 300 K, without spin–orbit coupling. The plasma frequency is Drude's, unscreened. All electrons are taken to have one mean free path λ, which isn't calculated. Correlations that make electrons heavier are left out.", "r²SCAN+rVV10 puts ytterbium's filled 4f states too high, so the real crystal may be a semiconductor, with no Fermi surface.", "The remaining notes are on the crystal's structure and ground state.", "r²SCAN binds trivalent Yb too weakly, by about 0.6 eV for each Yb atom beyond its usual error, and divalent YbCl₂ by 0.4, in our tests against measurement."], "caution": "Some of these results are doubtful; see the notes after them.", "structure": {"cell": {"a": 4.068, "c": 27.51}, "sites": [["Yb", "3a", 0, 0, 0], ["Pb", "6c", 0, 0, 0.2211], ["P", "6c", 0, 0, 0.3921]], "relaxed_in": "r²SCAN+rVV10", "starting_structure": "a calculated one from the Alexandria database"}, "values": {"plasma_frequency_eV": 1.29, "rms_fermi_velocity_1e5_m_per_s": 3.55, "resistivity_times_mean_free_path_1e-16_ohm_m2": 110, "lowest_plasma_frequency_eV": 1.15, "highest_plasma_frequency_eV": 1.35, "resistivity_times_mean_free_path_along_best_axis_1e-16_ohm_m2": 102, "resistivity_times_mean_free_path_along_worst_axis_1e-16_ohm_m2": 127}, "ground_state": {"method": "r²SCAN+rVV10", "program": "dft", "energy_above_hull_meV_per_atom": 0, "magnetic_order": "none"}, "notes_on_the_results": {"notes": ["The plasma frequency is 1.35 eV in the ab plane and 1.15 along c, with a root mean square of 1.29. On their own k-mesh, these sums have 0.13 states per eV and atom at the Fermi level.", "The resistivity times λ is 102 × 10⁻¹⁶ Ω m² in the ab plane and 127 along c, with a harmonic mean of 110.", "In this method it has few carriers, whose number rests on a slight overlap of the bands, so these figures are only rough.", "The remaining notes are on the crystal's structure and ground state.", "r²SCAN puts ytterbium's filled 4f states too high, which often closes a gap. In that functional the crystal's electrons nearly fill whole bands, so the real one may well be a semiconductor.", "Spin–orbit coupling takes the ground state's density of states at the Fermi level from 0.14 to 0.39 per eV per atom."]}, "run_times": {"this_property": ["r²SCAN+rVV10 single point with band energies (5 atoms, 432 k-points, bands at 80 k-points): 6 s on 4 vCPUs (AMD EPYC).", "r²SCAN+rVV10 single point with band energies, 2 runs (5 atoms, 432 k-points): 6 s (bands at 198 k-points) and 6 s (bands at 320 k-points) on 16 vCPUs (Intel Xeon).", "BoltzTraP2, band interpolation and Boltzmann transport, 2 runs (5 atoms, 8 bands): 4 s (80 irreducible k-points) and 4 s (198 irreducible k-points) on 4 vCPUs (AMD EPYC).", "Together these used 4.1 vCPU-minutes."]}}